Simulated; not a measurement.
{"formula": "Pb4Te3S", "space_group": "P4/mmm", "property": "band gap", "method": {"name": "HSE06, without phonons or spin–orbit coupling, but for the values that name the coupling", "program": "dft", "known_error": "In our tests on 56 compounds of Tl, Pb or Bi, HSE06 without spin–orbit coupling missed the measured gap by 0.5 eV on average, and was usually too wide."}, "notes": ["The change that spin–orbit coupling makes to the gap is from HSE06 made self-consistent with it.", "In our tests on 16 gaps under 4 eV, HSE06 with the coupling was 0.2 eV narrower than measured on average, and it can be 1 eV narrower in an ionic crystal."], "caution": "Some of these results are doubtful; see the notes after them.", "structure": {"cell": {"a": 4.513, "c": 12.705}, "sites": [["Pb", "1a", 0, 0, 0], ["Pb", "1b", 0, 0, 0.5], ["Pb", "2h", 0.5, 0.5, 0.2645], ["Te", "1c", 0.5, 0.5, 0], ["Te", "2g", 0, 0, 0.2515], ["S", "1d", 0.5, 0.5, 0.5]], "relaxed_in": "r²SCAN+rVV10", "starting_structure": "a calculated one from the Alexandria database"}, "values": {"band_gap_eV": 0.55, "gap_type": "direct", "valence_top_at": "X", "conduction_bottom_at": "X", "least_direct_gap_eV": 0.55, "band_gap_with_spin_orbit_eV": 0.0}, "ground_state": {"method": "r²SCAN+rVV10", "program": "dft", "energy_above_hull_meV_per_atom": 47, "band_gap_eV": 0.38, "band_gap_with_spin_orbit_eV": 0.0, "magnetic_order": "none"}, "notes_on_the_results": {"notes": ["With the coupling, any gap is under 0.05 eV."]}, "run_times": {"this_property": ["HSE06 single point with band energies, 2 runs (8 atoms): 17 s (36 k-points, bands at 3 k-points) and 18 s (72 k-points, bands at 4 k-points) on 16 vCPUs.", "HSE06+SOC single point with band energies, 4 runs (8 atoms, 36 k-points): from 1.8 min (bands at 2 k-points) to 3.4 min (bands at 12 k-points) on 16 vCPUs (Intel Xeon), summing to 9.3 min.", "Together these used 2.6 vCPU-hours."]}}